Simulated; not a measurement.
{"formula": "BaGe(SO4)2", "space_group": "R-3m", "property": "elastic stiffness", "method": {"name": "r²SCAN, from the stresses under strains of about 1% with the atoms relaxed, at 0 K", "program": "dft", "known_error": "In our tests of r²SCAN on semiconductors and insulators without moments, the bulk modulus was typically 6% from the measured one (167 crystals), and the shear modulus 4%, mostly too high (57)."}, "notes": ["The constants are the independent ones, in Voigt's notation, with x along a and y in the plane of a and b.", "The first three moduli are a polycrystal's, as Hill's means of Reuss's and Voigt's bounds, and they give the sound speeds and the Debye temperature. The hydrostatic bulk modulus is a single crystal's, in the limit of zero pressure. The minimum conductivity is Cahill's estimate of what vibrations alone would carry in the same solid fully disordered, at high temperature, and isn't the crystal's.", "An elastically stable crystal can still have unstable vibrations.", "The remaining notes are on the crystal's structure and ground state.", "The gap in r²SCAN is typically 20 to 30% too narrow, by our tests."], "caution": "Some of these results are doubtful; see the notes after them.", "structure": {"cell": {"a": 5.356, "c": 18.78}, "sites": [["Ba", "3a", 0, 0, 0], ["Ge", "3b", 0, 0, 0.5], ["S", "6c", 0, 0, 0.2278], ["O", "6c", 0, 0, 0.1501], ["O", "18h", 0.1504, 0.8496, 0.256]], "relaxed_in": "r²SCAN", "starting_structure": "a calculated one from the Alexandria database"}, "values": {"bulk_modulus_GPa": 62.2, "shear_modulus_GPa": 19.4, "young_modulus_GPa": 52.8, "poisson_ratio": 0.36, "elastically_stable": true, "elastic_constants_GPa": {"C11": 97.4, "C12": 35.4, "C13": 44.7, "C33": 122, "C44": 9.7, "C14": 3.2}, "density_g_per_cm3": 4.29, "hydrostatic_bulk_modulus_GPa": 61.6, "bulk_modulus_bounds_GPa": [61.6, 62.9], "shear_modulus_bounds_GPa": [16.0, 22.9], "universal_anisotropy_index": 2.2, "bulk_over_shear_modulus": 3.2, "young_moduli_along_x_y_z_GPa": [74.9, 74.9, 91.5], "linear_compressibilities_along_x_y_z_per_TPa": [6.33, 6.33, 3.57], "longitudinal_sound_speed_km_per_s": 4.53, "transverse_sound_speed_km_per_s": 2.13, "mean_sound_speed_km_per_s": 2.39, "debye_temperature_K": 303, "minimum_lattice_thermal_conductivity_W_per_m_K": 0.89}, "ground_state": {"method": "r²SCAN", "program": "dft", "energy_above_hull_meV_per_atom": 104, "magnetic_order": "none"}, "notes_on_the_results": {"notes": ["The crystal is so anisotropic that its polycrystal's shear modulus, and what follows from that, is only a rough guide."]}, "run_times": {"this_property": ["r²SCAN relaxation in a fixed cell for the elastic constants, 5 runs (12 atoms, 196 k-points): from 5 s (1 step) to 21 s (6 steps) on 16 vCPUs, summing to 59 s."]}}